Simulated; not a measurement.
{"formula": "ZnInGaO4", "crystal": "ordered InGaZnO4", "space_group": "R3m", "property": "how much a point defect lowers the lattice thermal conductivity", "of": {"defect": "N on O's site", "site": "3a (0, 0, 0.0973)", "charge": 1, "unpaired_electrons": 0, "masses_amu": {"N": 14.0, "O": 16.0}, "1e20_per_cm3_as_percent_of_the_atoms": 0.12}, "method": {"programs": "VASP 6.6.1, with our own scripts for the relaxations and force constants", "steps": ["The defect's spin and starting structure were taken from a separate search of ours in VASP, among several structures. By that search's energies in r²SCAN, set against HSE06's band edges, this is its stable charge for Fermi levels from 0 to 0.5 eV above the valence-band top, in a gap of 3.03 eV.", "The aim was to relax it in r²SCAN in supercells of 63 and 175 sites, and in HSE06 and PBEsol in 63, in a uniform background charge, and to take its force constants from moving the nearby atoms by ±0.02 Å, for its scattering of phonons. The runs have a cutoff of 420 eV and one k-point, away from Γ."], "sites_in_the_supercells": {"small": 63, "large": 175}}, "no_result": "Relaxed in r²SCAN, in the large supercell, its highest filled level lies only 0.09 eV below the lowest empty one of that spin. Its vibrations would then mix those levels, which force constants don't describe.", "structure": {"host": {"cell_in_Å": {"r²SCAN": {"a": 3.317, "c": 25.809}, "HSE06": {"a": 3.313, "c": 25.837}, "PBEsol": {"a": 3.317, "c": 25.791}}, "sites_in_r²SCAN": [["Zn", "3a", 0.0, 0.0, -0.0004], ["In", "3a", 0.0, 0.0, 0.2153], ["Ga", "3a", 0.0, 0.0, 0.4313], ["O", "3a", 0.0, 0.0, 0.0973], ["O", "3a", 0.0, 0.0, 0.3548], ["O", "3a", 0.0, 0.0, 0.507], ["O", "3a", 0.0, 0.0, 0.9232]], "starting_structure": "a calculated one from the Materials Project"}}, "notes": ["VASP prints its BRMIX warning once in a charged cell's first, rough run, since that starts from neutral atoms' density. That one is harmless."], "run_times": ["r²SCAN relaxation in VASP (63 atoms): 1,166 s on 16 vCPUs (AMD EPYC).", "r²SCAN force constants in VASP, 3 runs (63 atoms): 1,734 to 2,696 s each on 16 vCPUs (AMD EPYC).", "the change in the force constants, and the supercell's stability, 2 runs: 1 to 2 s each on 4 vCPUs (AMD EPYC).", "r²SCAN relaxation in VASP, 2 runs (175 atoms): 1,113 to 1,828 s each on 32 vCPUs (AMD EPYC).", "HSE06 relaxation in VASP, 2 runs (63 atoms): 753 to 1,613 s each on 16 vCPUs (AMD EPYC, Intel Xeon).", "HSE06 force constants in VASP, 4 runs (63 atoms): 1,977 to 2,651 s each on 16 vCPUs (AMD EPYC, Intel Xeon).", "PBEsol relaxation in VASP (63 atoms): 301 s on 16 vCPUs (AMD EPYC).", "PBEsol force constants in VASP (63 atoms): 1,296 s on 16 vCPUs (AMD EPYC)."]}